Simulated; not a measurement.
{"formula": "Ba6Au3F", "space_group": "Cmc2_1", "property": "electric field gradients and quadrupole couplings", "method": {"name": "r²SCAN", "program": "dft", "known_error": "These runs use's own PAW data, which differ from the ground state's."}, "notes": ["The gradients are for atoms at rest. Vzz is the tensor's principal value of largest size. A coupling is the size of eQVzz/h, for the isotope's tabulated quadrupole moment Q (Stone, IAEA, INDC(NDS)-0833, 2021). A site's number counts its element's sites in the structure's order.", "Spin–orbit coupling is left out, which can move the gradients at and beside Au. In our tests it moved some heavy elements' by next to nothing, and Bi's in Bi₂Se₃ by over half."], "caution": "Some of these results are doubtful; see the notes after them.", "structure": {"cell": {"a": 12.788, "b": 16.067, "c": 7.732}, "sites": [["Ba", "4a", 0, 0.0452, 0], ["Ba", "4a", 0, 0.2206, 0.4473], ["Ba", "8b", 0.1609, 0.2728, 0.9417], ["Ba", "8b", 0.1671, 0.4739, 0.4457], ["Au", "4a", 0, 0.3933, 0.7256], ["Au", "8b", 0.1691, 0.1062, 0.664], ["F", "4a", 0, 0.2029, 0.0991]], "relaxed_in": "r²SCAN", "starting_structure": "a calculated one from the Alexandria database"}, "values": {"sites": {"Ba1": {"Vzz_1e21_V_per_m2": -8.05, "asymmetry": 0.46, "isotope": "137Ba", "quadrupole_coupling_size_MHz": 45.9, "highest_NQR_line_MHz": 23.7}, "Ba2": {"Vzz_1e21_V_per_m2": -9.28, "asymmetry": 0.38, "isotope": "137Ba", "quadrupole_coupling_size_MHz": 52.9, "highest_NQR_line_MHz": 27.1}, "Ba3": {"Vzz_1e21_V_per_m2": 5.71, "asymmetry": 0.82, "isotope": "137Ba", "quadrupole_coupling_size_MHz": 32.6, "highest_NQR_line_MHz": 18.0}, "Ba4": {"Vzz_1e21_V_per_m2": 4.6, "asymmetry": 0.67, "isotope": "137Ba", "quadrupole_coupling_size_MHz": 26.2, "highest_NQR_line_MHz": 14.1}, "Au1": {"Vzz_1e21_V_per_m2": 11.8, "asymmetry": 0.95, "Vzz_axis": "at 42° to its shortest bond (to Ba)", "isotope": "197Au", "quadrupole_coupling_size_MHz": 156, "highest_NQR_line_MHz": 89.2}, "Au2": {"Vzz_1e21_V_per_m2": 9.47, "asymmetry": 0.39, "Vzz_axis": "at 26° to its shortest bond (to Ba)", "isotope": "197Au", "quadrupole_coupling_size_MHz": 125, "highest_NQR_line_MHz": 64.2}, "F": {"Vzz_1e21_V_per_m2": 0.45, "asymmetry": 0.48}}}, "ground_state": {"method": "r²SCAN", "program": "dft", "energy_above_hull_meV_per_atom": 33, "magnetic_order": "none"}, "notes_on_the_results": {"notes": ["By Löwdin's projections in the DFT code, Au1's d orbitals hold 9.69 electrons, and dxy + dx²−y² − (dxz + dyz)/2 − dz² is +0.01, with z along the axis of Vzz; Au2's d orbitals hold 9.70 electrons, and dxy + dx²−y² − (dxz + dyz)/2 − dz² is +0.01, with z along the axis of Vzz. These counts move charge from anions to cations, so they compare only between sites with like neighbours, and to about 0.03 electron. A positive imbalance makes Vzz more positive, but uneven p orbitals, which aren't counted, often outweigh it.", "The gradient at Au1 and Au2 is less sure than the known error says. Those of linear gold(I) were 11 to 38% too small, and those of square-planar gold(III) up to 1.9 mm/s off, most of all where the measured one is near zero.", "At Ba1, Ba2, Ba3, Ba4 and F, a coarser mesh of k-points may change the gradient by up to a quarter, or by 0.04 × 10²¹ V/m² where it is small.", "Where the asymmetry is near 1, Vzz's sign and axis say little."]}, "run_times": {"this_property": ["r²SCAN single point with electric field gradients (20 atoms, 250 k-points): 3.6 min on 4 vCPUs (Intel Xeon).", "r²SCAN single point with electric field gradients on a coarser k-mesh as a check (20 atoms, 120 k-points): 3.0 min on 4 vCPUs (Intel Xeon).", "r²SCAN single point (20 atoms, 120 k-points): 93 s on 16 vCPUs (Intel Xeon).", "Together these used 51 vCPU-minutes."]}}